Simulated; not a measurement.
{"formula": "CsPbI2Br", "space_group": "Pnma", "property": "relaxed structure and ground state", "method": {"name": "PBE", "program": "dft", "in_general": "The crystal is relaxed with density functional theory in a plane-wave PAW code, using PBE, a GGA functional, with spin. DFT starts from a learned potential's guess (PET-MAD or PET-OMat) where that lies near the starting structure, and from the starting structure too where the guess goes far. A few collinear magnetic orders are tried wherever a moment survives, and the relaxation keeps the starting symmetry unless such an order lowers it. All this is at 0 K, for perfectly ordered crystals, without zero-point energy, spin–orbit coupling, a Hubbard U or long-range dispersion forces.", "caveats": ["Spin–orbit coupling, which is left out, may narrow this gap. In our tests on 186 insulators with lead, pooled over methods from PBE and r²SCAN to hybrids and G₀W₀, it took 0.3 eV off the gap in the median, and up to 1.4.", "The real perovskite has I and Br mixed. This is an ordered model of it."]}, "values": {"volume_Å3_per_atom": 47.32, "density_g_per_cm3": 4.73, "formation_energy_eV_per_atom": -1.137, "band_gap_eV": 1.91, "least_direct_gap_eV": 1.91, "magnetic_order": "none"}, "structure": {"cell": {"a": 9.113, "b": 11.828, "c": 8.78}, "sites": [["Cs", "4c", 0.0732, 0.25, 0.5074], ["Pb", "4a", 0, 0, 0], ["I", "8d", 0.2062, 0.5455, 0.7031], ["Br", "4c", 0.4764, 0.25, 0.5831]], "relaxed_in": "PBE", "starting_structure": "a guess, made by putting Br on a third of the I sites of the black orthorhombic CsPbI3 from the Crystallography Open Database", "before_relaxation": {"space_group": "Pnma", "cell": {"a": 8.708, "b": 12.264, "c": 8.427}, "sites": [["Cs", "4c", 0.0616, 0.25, 0.4799], ["Pb", "4a", 0, 0, 0], ["I", "8d", 0.1987, 0.5327, 0.6955], ["Br", "4c", 0.497, 0.25, 0.5646]]}}, "notes_on_the_results": {"notes": ["Relaxed CsPbI₂Br: space group Pnma, 20 atoms in the primitive cell, 47.32 Å³ per atom, 4.73 g/cm³", "Neighbours: Cs has 2 Br at 3.70 and 3.73 Å and 6 I (2 at 3.97, 2 at 4.08 and 2 at 4.13 Å). Pb has 2 Br at 3.05 Å and 4 I at 3.26 Å [PbBr₂I₄ octahedron]. I has 2 Pb at 3.26 Å (152° apart) and 3 Cs (1 at 3.97, 1 at 4.08 and 1 at 4.13 Å). Br has 2 Pb at 3.05 Å (151° apart) and 2 Cs at 3.70 and 3.73 Å.", "DFT ends in this structure both from the starting structure and from a learned potential's guess.", "Formation energy: −1.137 eV per atom, from bcc Cs (space group Im-3m), fcc Pb (space group Fm-3m), solid I₂ (space group Cmce) and solid Br₂ (space group Cmce).", "Magnetism: no moments survive from a start with parallel spins.", "Band gap (PBE): 1.91 eV, direct, at Γ. Spin–orbit coupling, which is left out, may narrow this gap. In our tests on 186 insulators with lead, pooled over methods from PBE and r²SCAN to hybrids and G₀W₀, it took 0.3 eV off the gap in the median, and up to 1.4."]}, "run_times": {"this_calculation": ["The learned potential PET-MAD, first guess at the structure, which DFT may not use (20 atoms): 11 s on 4 vCPUs (AMD EPYC).", "PBE single point, 2 runs (20 atoms, 18 k-points, spin-polarised): 32 to 33 s each on 4 vCPUs (AMD EPYC).", "PBE relaxation, 2 runs (20 atoms): 21 s (18 k-points, 5 steps) and 22 s (54 k-points, 3 steps) on 16 vCPUs (Intel Xeon).", "PBE relaxation (20 atoms, 8 k-points, 5 steps): 24 s on 4 vCPUs (AMD EPYC).", "PBE single point with band energies (20 atoms, 18 k-points, bands at 47 k-points): 17 s on 16 vCPUs (AMD EPYC).", "PBE single point with band energies (20 atoms, 18 k-points, bands at 4 k-points): 18 s on 4 vCPUs (AMD EPYC).", "Together these used 24 vCPU-minutes."]}}